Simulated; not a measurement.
{"formula": "NaHgCl3", "space_group": "Pnma", "property": "electronic permittivity and Born charges", "method": {"name": "HSE06 perturbation theory, with the ions held, on the structure from r²SCAN+rVV10", "program": "dft", "known_error": "In our tests of HSE06 on 19 crystals without moments, the electronic permittivity was typically 2% from the measured one, and at worst 35% too low."}, "notes": ["The indices and the reflectance, at normal incidence, hold well below the gap and above the vibrations, and the polarisability is by Clausius and Mossotti's relation. A single permittivity is a mean over directions, and the single index and the reflectance follow from the mean electronic permittivity. The principal indices are listed lowest first, and the birefringence is their spread.", "Tensors have x along a and y in the plane of a and b, and a Born tensor is that of the atom at its site's listed position, with a row for each direction of the field. An element's sites are numbered in the structure's order.", "The structure's stability wasn't tested in HSE06.", "The values leave out spin–orbit coupling.", "The remaining notes are on the crystal's structure and ground state.", "The gap of a halide in r²SCAN+rVV10 is typically 25 to 35% too narrow, by our tests."], "caution": "Some of these results are doubtful; see the notes after them.", "structure": {"cell": {"a": 8.219, "b": 4.063, "c": 15.493}, "sites": [["Na", "4c", 0.1287, 0.25, 0.0985], ["Hg", "4c", 0.1542, 0.25, 0.406], ["Cl", "4c", 0.1111, 0.25, 0.9151], ["Cl", "4c", 0.1478, 0.25, 0.5628], ["Cl", "4c", 0.5418, 0.25, 0.2327]], "relaxed_in": "r²SCAN+rVV10", "starting_structure": "a calculated one from the Materials Project"}, "values": {"electronic_permittivity": 2.98, "refractive_index": 1.73, "principal_refractive_indices": [1.698, 1.702, 1.777], "birefringence": 0.079, "reflectance_below_the_gap": 0.071, "electronic_polarisability_Å3_per_formula_unit": 12.3, "electronic_permittivity_tensor": [[2.88, 0, 0], [0, 2.9, 0], [0, 0, 3.16]], "born_charges_e": [{"site": "Na", "mean": 1.24, "tensor": [[1.28, 0, -0.05], [0, 1.14, 0], [-0.26, 0, 1.29]]}, {"site": "Hg", "mean": 2.1, "tensor": [[2.0, 0, 0.03], [0, 2.13, 0], [-0.08, 0, 2.16]]}, {"site": "Cl1", "mean": -1.39, "tensor": [[-1.57, 0, 0.07], [0, -1.79, 0], [-0.06, 0, -0.81]]}, {"site": "Cl2", "mean": -1.03, "tensor": [[-1.0, 0, 0.17], [0, -0.95, 0], [0.06, 0, -1.14]]}, {"site": "Cl3", "mean": -0.91, "tensor": [[-0.7, 0, 0.27], [0, -0.52, 0], [0.05, 0, -1.51]]}]}, "ground_state": {"method": "r²SCAN+rVV10", "program": "dft", "energy_above_hull_meV_per_atom": 46, "magnetic_order": "none"}, "notes_on_the_results": {"notes": ["Those differ slightly, which adds to the error of any difference between the runs, and can by itself fail a check.", "The field's k-mesh was a little too coarse. So HSE06's response is corrected by two thirds of the change that r²SCAN shows from that mesh to a converged one, since HSE06's electronic permittivity changed by about that share in our tests. Uncorrected, the mean electronic permittivity is 2.96.", "The remaining notes are on the crystal's structure and ground state.", "The crystal's relaxation moved far from the starting structure."]}, "run_times": {"this_property": ["HSE06 single point (20 atoms, 6 k-points): 20 s on 16 vCPUs (Intel Xeon).", "HSE06 DFPT permittivity and Born charges with their ground state (20 atoms, 6 k-points): 13 min on 16 vCPUs (Intel Xeon).", "r²SCAN DFPT permittivity and Born charges with their ground state (20 atoms, 6 k-points): 70 s on 16 vCPUs (Intel Xeon).", "r²SCAN DFPT permittivity and Born charges with their ground state (20 atoms, 16 k-points, further k-points of its own for the field's response): 19 s on 16 vCPUs (AMD EPYC).", "Together these used 3.9 vCPU-hours."]}}